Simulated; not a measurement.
{"formula": "PtAg3", "space_group": "Pm-3m", "property": "optical response and colour of a metal", "method": {"name": "r²SCAN", "program": "dft", "known_error": "In our tests on 21 metals, its reflectance near 633 nm missed the measured one by 4 percentage points in the median, but by 19 to 28 in copper, TiN and AuAl₂, and in an earlier test by 38 in VN."}, "notes": ["The spectrum is that of independent particles, without local fields or spin–orbit coupling. The free electrons' damping isn't calculated, but taken as 0.1 eV. The transitions between bands are smeared by 0.1 eV, and their lifetimes, which would smooth peaks and dips, are left out.", "A reflectance is a flat surface's at normal incidence, and the colour is that of its mirror reflection in daylight. They and ε are means over polarisations. The film is free-standing and has that mean ε, and the sunlight is AM1.5G. The sphere is far smaller than the wavelength, and a value for a range is a mean over photon energy. The dip is the lowest clear local minimum from 390 to 750 nm, and its place is only rough.", "r²SCAN puts the filled d bands of Ag too high, so any transitions from them begin too low, in a true metal by some tenths of an eV.", "The lowest plasmon is taken as the first energy at which ε₁ rises through zero with an ε₂ under 2, or under 5 if that zero is sharp."], "caution": "The crystal's structure or ground state is in some doubt; see the notes after the results.", "structure": {"cell": {"a": 4.051}, "sites": [["Pt", "1a", 0, 0, 0], ["Ag", "3c", 0, 0.5, 0.5]], "relaxed_in": "r²SCAN", "starting_structure": "a calculated one from the Materials Project"}, "values": {"unscreened_plasma_energy_of_free_electrons_eV": 7.13, "lowest_plasmon_eV": null, "interband_onset_eV": null, "reflectance_percent": {"450 nm": 45, "550 nm": 59, "633 nm": 64, "650 nm": 65}, "permittivity_at_633_nm": {"ε1": -9.3, "ε2": 14}, "dip_in_reflectance": {"wavelength_nm": 450, "reflectance_percent": 45}, "interband_ε2": {"0.5 eV": 14, "0.75 eV": 15, "1 eV": 10, "1.25 eV": 10, "1.5 eV": 15, "2 eV": 12, "3 eV": 11, "5 eV": 4.2}, "plasmonic_quality_−ε1/ε2_at_633_nm": 0.68, "colour_CIELAB": {"L*": 81, "a*": 1, "b*": 12, "C*": 12}, "sunlight_absorbed_by_an_opaque_piece_percent": 32, "daylight_through_a_10_nm_film_percent": 36, "absorption_of_a_small_sphere_in_water_um2_per_um3": {"400 to 700 nm": 23, "700 to 1350 nm": 5.7}, "mean_interband_ε2_from_800_to_2500_nm": 13}, "ground_state": {"method": "r²SCAN", "program": "dft", "energy_above_hull_meV_per_atom": 27, "magnetic_order": "none"}, "notes_on_the_results": {"notes": ["The DFT code found the electrons' ground state again for the spectrum, with its own PAW datasets, at the structure that an earlier build had relaxed. The spectrum's ε₁ includes, at each photon energy, the part from the empty bands above those that are summed, and from the atoms' cores where their datasets allow that.", "The mean ε₁ first rises through zero at 6.46 eV, but with an ε₂ of 3.0 that is too damped to count as a plasmon. With such a loss a zero counts only if its width is under a fifth of its energy, and this one's is more than that energy. The mean ε has no plasmon up to 24 eV.", "Up to 8 eV, the mean ε₂ of the transitions between bands has local peaks of 16 at 1.7 eV and 11 at 3.0 eV. It is already over 1 at 0.3 eV, the lowest energy that is looked at, so no onset is given.", "The absorption of a small sphere of it in water has no strong, clear peak between 0.5 and 5 eV, but rises to 97 μm² per μm³ by 5 eV. The sphere's plasmon needs ε₁ near −3.5 and a small ε₂.", "The remaining notes are on the crystal's structure and ground state.", "Learned potentials relaxed some other structures of this formula and put them higher, and DFT didn't calculate them, so one may still be lower."]}, "run_times": {"this_property": ["r²SCAN single point with independent-particle optics (4 atoms, 864 k-points, 26 empty bands, k·p interpolation between the k-points): 19 s on 16 vCPUs (Intel Xeon)."]}}